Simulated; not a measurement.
{"formula": "PbMn(PO4)2", "space_group": "C2/m", "property": "magnetic ground state among collinear orders", "method": {"name": "r²SCAN+U (U = 1.7 eV on Mn)", "program": "dft", "known_error": "On oxides and halides with a U in our tests, it told rightly whether a magnet has a net moment or is an antiferromagnet in 158 of 184, missed measured ordered moments by 0.3 μB on average, and gave an order to 10 of 11 that really have none. Its competing phases and elements may have used any of our builds. Put on one zero, their energies agreed within 0.13 meV per atom in nine of ten, but about one magnetic run in fifty ended in another state."}, "notes": ["The moments are spins alone, and a site's is that within a sphere whose radius is about 0.4 of its atom's shortest bond.", "The values with spin–orbit coupling rest on a further run, with no atom moved and the spins started along c. All the others leave it out.", "In our tests on oxides, the gap in r²SCAN with a U missed measured ones by 0.5 eV on average, and was about as often too wide as too narrow."], "caution": "Some of these results are doubtful; see the notes after them.", "values": {"magnetic_order": "antiferromagnetic", "kind_of_order_is_decided_in_this_method": true, "net_moment_μB_per_formula_unit": 0.0, "site_moments_μB": {"Mn": [2.54, -2.54]}, "with_spin_orbit": {"sizes_of_spin_moments_μB": {"Mn": 2.54}}, "without_it_on_the_same_k_points": {"sizes_of_spin_moments_μB": {"Mn": 2.54}}, "list_of_orders": [{"order": "the ground state's order (spins opposed in half of the Mn–Mn pairs at 4.71 Å and all at 7.38 Å)", "energy_meV_per_magnetic_atom": -5.6}, {"order": "spins opposed in half of the Mn–Mn pairs at 4.71 Å and none at 7.38 Å", "energy_meV_per_magnetic_atom": -4.6}, {"order": "spins opposed in all of the Mn–Mn pairs at 4.71 Å and all at 7.38 Å", "energy_meV_per_magnetic_atom": -2.0}, {"order": "spins opposed in none of the Mn–Mn pairs at 4.71 Å and all at 7.38 Å", "energy_meV_per_magnetic_atom": -0.8}, {"order": "parallel spins", "energy_meV_per_magnetic_atom": 0}]}, "structure": {"cell": {"a": 7.904, "b": 5.127, "c": 7.376, "beta": 93.91}, "sites": [["Pb", "2a", 0, 0, 0], ["Mn", "2c", 0, 0, 0.5], ["P", "4i", 0.3672, 0, 0.7048], ["O", "4i", 0.2324, 0, 0.547], ["O", "4i", 0.309, 0, 0.8957], ["O", "8j", 0.0186, 0.2541, 0.3143]], "relaxed_in": "r²SCAN+U (U = 1.7 eV on Mn)", "starting_structure": "a calculated one, made by putting other elements into a structure from the Materials Project or the Crystallography Open Database and relaxing it with the learned potential PET-OMat"}, "ground_state": {"method": "r²SCAN+U", "program": "dft", "energy_above_hull_meV_per_atom": 0}, "notes_on_the_results": {"notes": ["By their coarse meshes of k-points, the list's energies can be several meV off.", "Spins are opposed in half of the Mn–Mn pairs at 4.71 Å and in all at 5.13 Å. The spins form alternating (1 1 −1) layers, 3.8 Å apart.", "This is the lowest state found from seven collinear starts. The list's distances and energies, per Mn, are from rougher runs with fewer k-points, on the structure relaxed from parallel spins. With the two compared states relaxed and with the full k-points, this state lies 5.6 meV per Mn below parallel spins. The list leaves out further states, from −0.5 up."]}}